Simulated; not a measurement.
{"step": "cyclo[C(CH2CH3)CH2CH2CH2CH]* → cyclo[C(CH2CH3)CH2CH2CHCH]* + H*", "face": "Ni(111)", "about": "Part of a network of reactions for the thermal atomic layer deposition of Ni on itself. The slab was cut from the crystal at rev-vdW-DF2's lattice (a = 3.497 Å), and is 6.1 Å thick, with its lowest 50% of atoms held. It's a magnet in rev-vdW-DF2, with up to 0.7 μB on an atom, and the learned potentials that proposed its structures take no spin. In rev-vdW-DF2's tests of this slab with Cl, CO and an adatom, a finer k-mesh than the energies' moved an energy of adsorption by up to 0.01 eV (0.8%), a wider cell (where the site was the same) by 0.007 eV (0.4%), and more held layers by 0.01 eV (0.6%), where the percentages are of those energies' mean size. r²SCAN+rVV10 makes the clean slab a stronger magnet than rev-vdW-DF2 does (0.81 μB an atom against 0.65), and can stand apart on it: counted from CH₄ and H₂, it puts a C atom 0.48 eV higher, against at most 0.13 on the pure metals without spin.", "method": "Plane-wave PAW DFT in our DFT code. rev-vdW-DF2 made the structures and vibrations, from starts that learned potentials proposed, and r²SCAN+rVV10, optB88-vdW and RPBE are single points on those structures. optB88-vdW is close kin to rev-vdW-DF2, so their agreement shows little, and RPBE has no dispersion, so it binds large fragments too weakly. A star marks what is adsorbed. Each fragment is alone in its cell on a clean face, where a film that grows is crowded and rough. Energies are electronic, with no zero-point energy unless they say so. The slab is Ni64, with its lowest 32 atoms held, in a cell of 0.85 nm² by 25 Å, with a dipole correction. Its k-mesh is 2×2 shifted for structures and 3×3 shifted for energies, which are extrapolated from a Gaussian smearing of 0.2 eV. Each energy had a search for lower electronic states. rev-vdW-DF2's also tested for a magnet, and the other methods have spin only where it found one. Wavenumbers are with the slab held still, so by the reduced mass the stretch of a bond to one of its atoms is too low, by up to about half where that atom is much the lighter. Reactants and products are each at their lowest found, and apart, from runs that aren't among those timed here. Free molecules and solids were relaxed in rev-vdW-DF2 too, in cells and meshes of their own, and each method has one cutoff for them and the slab. Atoms count as bonded within 1.22 times the sum of their covalent radii plus 0.1 Å, and hollows of different stacking aren't told apart.", "search": "The learned potential PET-MAD began 18 scans and 40 guesses with the bonds half made, and refined the lowest, which it also tried at 24 other places. Another learned potential climbed from 32 copies of the lowest tops. DFT tried 3 of the lowest paths, and a lower one may exist. Moves between sites and conformers are taken to be faster than the step. One calculator jumped between all these structures, which is the likely cause of any warning on its trajectory's energy.", "known_errors": ["Against 15 barriers of small molecules on Ru, Rh, Ir and NiAl, derived from measurements (three are those of functionals that match molecular beams, one of them RPBE), the mean absolute error was 0.41 eV (46% of the mean size) in rev-vdW-DF2, 0.50 (55%) in r²SCAN+rVV10, 0.35 (39%) in optB88-vdW and 0.16 (18%) in RPBE. On average rev-vdW-DF2 put the 7 from the gas 0.56 eV (77%) too low, the 5 splittings on the surface 0.29 eV (31%) too low and the 3 recombinations 0.28 eV (22%) too high. In rev-vdW-DF2, 29 differences between them of over 0.2 eV (0.87 on average) were 58% off, and 86% had the right sign. So rev-vdW-DF2 missed our pass mark (0.2 eV and 25%, with differences under 50% off and 85% right in sign). RPBE met it. Trends between faces are barely tested. No measured case had a halogen, a precursor or a large ligand, or was on Mo or a silicide.", "A random 162 steps were searched again on PET-MAD alone, about three times as hard and from another seed. In rev-vdW-DF2 its top was over 0.1 eV lower (about 14% of a typical barrier) in 24, and that much higher in 11. Only 10 of the lower ones were converged saddles that lead to the products, and those were at most 0.5 eV lower.", "As a test of the program alone, VASP made r²SCAN+rVV10 single points on the same structures for 1099 steps of smaller fragments without spin. Its barriers differed from our DFT code's by a mean 0.004 eV (0.6% of their mean size), and by at most 0.03."], "outcome": "The top is a saddle that was converged on DFT's forces, with a negative curvature along its mode. DFT relaxations from its two sides gave the structures before and after it. Those could stop at 0.05 eV/Å, so either may be a shelf and no true minimum.", "top_above_the_reactants_eV": {"rev-vdW-DF2": 0.3, "r²SCAN+rVV10": 0.4, "optB88-vdW": 0.39, "RPBE": 0.33, "range": "0.10 eV, 28% of their mean size (0.10 eV without RPBE)"}, "top_above_the_free_molecule_eV": {"rev-vdW-DF2": -0.78, "r²SCAN+rVV10": -0.93, "optB88-vdW": -0.67, "RPBE": 1.03, "range": "1.96 eV, 230% of their mean size (0.26 eV without RPBE)", "signs": "differ, but only by RPBE's"}, "reaction_energy_eV": {"rev-vdW-DF2": -0.29, "r²SCAN+rVV10": -0.19, "optB88-vdW": -0.24, "RPBE": -0.17, "range": "0.12 eV, 54% of their mean size (0.10 eV without RPBE)", "signs": "agree"}, "rates": {"about": "By transition-state theory, at kT/h over the highest in free energy of the top and the two sides, with no tunnelling, diffusion or count of equivalent paths. Where two fragments meet, a constant is per site, and is to be multiplied by both coverages. The adsorbate's atoms vibrate harmonically on a rigid slab, with imaginary modes and those under 50 cm⁻¹ raised to that, which understates the entropy of what is loosely bound.", "°C": [200, 300, 400], "forward": {"rev-vdW-DF2_zero_point_change_to_the_top_eV": -0.13, "rev-vdW-DF2_prefactor_over_the_top_at_300_°C_per_s": "6.5e+12", "log10_rate_constant_per_s": {"rev-vdW-DF2": [10.9, 11.3, 11.6], "r²SCAN+rVV10": [9.9, 10.5, 10.9], "optB88-vdW": [9.9, 10.5, 10.9], "RPBE": [10.6, 11.1, 11.4], "range": [1.0, 0.8, 0.7], "range_without_RPBE": [1.0, 0.8, 0.7]}}, "backward": {"rev-vdW-DF2_zero_point_change_to_the_top_eV": -0.01, "rev-vdW-DF2_prefactor_over_the_top_at_300_°C_per_s": "6.5e+12", "log10_rate_constant_per_s": {"rev-vdW-DF2": [6.6, 7.7, 8.5], "r²SCAN+rVV10": [6.6, 7.7, 8.5], "optB88-vdW": [6.1, 7.3, 8.2], "RPBE": [7.5, 8.5, 9.2], "range": [1.4, 1.2, 1.0], "range_without_RPBE": [0.5, 0.4, 0.3]}}, "from_the_gas": {"about": "Of an ideal gas that is trapped at every collision, and then either leaves or takes this step, on 15 sites a nm².", "collisions_per_site_and_s_at_10_Pa": [8200.0, 7500.0, 6900.0], "log10_chance_per_collision": {"rev-vdW-DF2": [0.0, 0.0, 0.0], "r²SCAN+rVV10": [0.0, 0.0, 0.0], "optB88-vdW": [0.0, 0.0, 0.0], "RPBE": [-14.7, -13.0, -11.7], "range": [14.7, 13.0, 11.7], "range_without_RPBE": [0.0, 0.0, 0.0]}}}, "in_rev-vdW-DF2": {"apart": {"cyclo[C(CH2CH3)CH2CH2CH2CH]*": "C to 1 Ni; C to 2 Ni", "cyclo[C(CH2CH3)CH2CH2CHCH]*": "C to 1 Ni (×2); C to 3 Ni", "H*": "H to 3 Ni"}, "along_the_path": {"before": {"eV_against_the_top_on_the_structures_mesh": -0.19, "parting_C11–H13_Å": 1.15, "bonded": "C to 1 Ni; C to 2 Ni; H to 1 Ni"}, "top": {"eV_against_the_top_on_the_structures_mesh": 0.0, "parting_C11–H13_Å": 1.48, "bonded": "C to 1 Ni (×2); C to 3 Ni; H to 1 Ni"}, "after": {"eV_against_the_top_on_the_structures_mesh": -0.37, "parting_C11–H13_Å": 2.31, "bonded": "C to 1 Ni (×2); C to 2 Ni; H to 3 Ni"}}, "at_the_top": {"bonds_to_the_slab_Å": {"C8–Ni(s)": [1.99], "C9–Ni(s)": [2.15, 2.17, 2.29], "C11–Ni(s)": [2.07], "H13–Ni(s)": [1.58]}, "own_bonds_Å": {"C1–C5": 1.54, "C5–C8": 1.52, "C8–C9": 1.47, "C9–C11": 1.49, "C11–C14": 1.53, "C8–C17": 1.54, "C14–C17": 1.54}, "bader_charge_e": -0.25, "bader_charges_e": {"C1": 0.02, "C5": 0.05, "C8": -0.09, "C9": -0.21, "C11": -0.1, "C14": 0.05, "C17": 0.01}, "work_function_eV": {"clean": 5.33, "with_it": 4.0}, "d_band_centre_of_the_bonded_atoms_when_clean_eV": -1.46, "moment_of_the_cell_μB": {"clean": 41.45, "with_it": 40.04}, "largest_move_of_a_slab_atom_Å": 0.16, "wavenumbers_cm-1": "867i 62 78 95 121 134 187 200 206 268 311 347 434 523 557 624 696 746 768 822 886 904 918 964 975 1004 1014 1020 1074 1087 1130 1157 1172 1210 1221 1250 1279 1287 1299 1349 1400 1406 1423 1444 1448 1604 2662 2723 2836 2923 2937 2941 2967 2984 3003 3009 3017", "structure_Å": "C1 0.00 0.00 4.28; H2 -0.86 -0.69 4.30; H3 0.86 -0.51 4.75; H4 -0.25 0.87 4.90; C5 0.35 0.41 2.84; H6 1.23 1.06 2.83; H7 0.63 -0.50 2.27; C8 -0.81 1.10 2.14; C9 -1.99 0.31 1.77; H10 -1.94 -0.80 1.93; C11 -3.23 1.00 2.22; H12 -4.02 0.34 2.59; H13 -4.11 1.71 1.26; C14 -2.78 2.14 3.14; H15 -3.42 3.03 3.08; H16 -2.83 1.75 4.18; C17 -1.32 2.41 2.76; H18 -1.27 3.26 2.04; H19 -0.70 2.73 3.61; Ni(s) -0.61 1.17 0.16; Ni(s) -1.88 -1.01 0.05; Ni(s) -3.13 1.15 0.15"}}, "notes": ["In RPBE the reactant lies above the free molecule at this structure, so that method's rates here mean little.", "No barrier was sought between the gas and its adsorbed state."], "run_times": ["a search for a fragment's poses with the learned potential PET-MAD (83 atoms): 685 s on 16 vCPUs (AMD EPYC).", "a search for a step's saddles with the learned potential PET-MAD (83 atoms): 1,122 s on 16 vCPUs (AMD EPYC).", "rev-vdW-DF2 search for a saddle and its ends in our DFT code, with the learned potential PET-MAD choosing the steps, 2 runs (83 atoms): 446 to 685 s each on 16 vCPUs (AMD EPYC).", "rev-vdW-DF2 relaxation of a slab in our DFT code (64 atoms): 78 s on 16 vCPUs (AMD EPYC).", "rev-vdW-DF2 single point on a slab in our DFT code, with a search for lower electronic states, 3 runs (64 to 83 atoms): 123 to 245 s each on 16 vCPUs (AMD EPYC, Intel Xeon).", "r²SCAN+rVV10 single point on a slab in our DFT code, with a search for lower electronic states, 2 runs (64 to 83 atoms): 859 to 1,008 s each on 16 vCPUs (AMD EPYC, Intel Xeon).", "optB88-vdW single point on a slab in our DFT code, with a search for lower electronic states, 2 runs (64 to 83 atoms): 218 to 463 s each on 16 vCPUs (AMD EPYC, Intel Xeon).", "RPBE single point on a slab in our DFT code, with a search for lower electronic states, 2 runs (64 to 83 atoms): 187 to 188 s each on 16 vCPUs (AMD EPYC, Intel Xeon).", "searches for saddles and their ends with a learned potential, and not DFT (83 atoms): 19 s on one shared H100.", "rev-vdW-DF2 force constants of an adsorbate by finite differences in our DFT code, 4 runs (83 atoms): 570 to 2,018 s each on 16 vCPUs (AMD EPYC, Intel Xeon)."]}